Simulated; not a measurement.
{"formula": "Ba3Pt2O7", "space_group": "Cc", "property": "Bader charges", "method": {"name": "r²SCAN, with Bader's analysis of the density", "program": "our DFT code", "known_error": "In our tests on over 100 crystals, our DFT code's and VASP's mean charges of an element differed by 0.01 e in the median, and by about 0.3 e at most, in perchlorates, where our DFT code's match a calculation with all the electrons."}, "notes": ["Sites are numbered by element in the order of the structure's list, and are given only where an element's atoms differ by 0.05 e or more.", "A Bader charge is not an oxidation state: in a salt it's usually smaller, and in an alloy it also counts how the atoms share the space.", "Our own script averages the atoms' charges, and gives any maximum of the density on a bond between two like atoms of a non-metal or metalloid to those atoms.", "Electrons between the atoms, as in an electride, count as an atom's unless the density has a maximum there.", "The values leave out spin–orbit coupling.", "The remaining notes are on the crystal's structure and ground state.", "Without a U, r²SCAN can turn an insulating oxide or halide with moments into a metal.", "The magnetic orders were compared without spin–orbit coupling, which is strong on Pt, and can change which is lowest.", "r²SCAN can give a metal moments that are too large, or that the real one lacks, and can choose the wrong order."], "caution": "The crystal's structure or ground state is in some doubt; see the notes after the results.", "structure": {"cell": {"a": 10.17, "b": 17.544, "c": 8.728, "beta": 90.67}, "sites": [["Ba", "4a", 0, 0.0033, 0], ["Ba", "4a", 0.0047, 0.3288, 1.0036], ["Ba", "4a", 0.1387, 0.4879, 0.7286], ["Ba", "4a", 0.1542, 0.1512, 0.2355], ["Ba", "4a", 0.162, 0.1674, 0.7481], ["Ba", "4a", 0.494, 0.1696, 0.9919], ["Pt", "4a", 0.2704, 0.333, 0.2457], ["Pt", "4a", 0.3359, 0.0137, 0.8549], ["Pt", "4a", 0.3331, 0.3326, 0.5843], ["Pt", "4a", 0.3371, 0.3365, 0.9067], ["O", "4a", 0.001, 0.1682, 0.9744], ["O", "4a", 0.0075, 0.4813, 0.4702], ["O", "4a", 0.0089, 0.1567, 0.5145], ["O", "4a", 0.1541, 0.0064, 0.7557], ["O", "4a", 0.1751, 0.3299, 0.7462], ["O", "4a", 0.2623, 0.0903, 0.9848], ["O", "4a", 0.2635, 0.4039, 0.4236], ["O", "4a", 0.2623, 0.4068, 0.0659], ["O", "4a", 0.2664, 0.2586, 0.4255], ["O", "4a", 0.2737, 0.2625, 0.0656], ["O", "4a", 0.3849, 0.0876, 0.3037], ["O", "4a", 0.3948, 0.4109, 0.7429], ["O", "4a", 0.3984, 0.0937, 0.7262], ["O", "4a", 0.4073, 0.2626, 0.7486]], "relaxed_in": "r²SCAN", "starting_structure": "a calculated one from the Materials Project"}, "values": {"mean_charges_e": {"Ba": 1.59, "Pt": 1.37, "O": -1.07}, "charges_of_unlike_sites_e": {"Pt1": 0.87, "Pt2": 1.62, "Pt3": 1.5, "Pt4": 1.51, "O1": -1.14, "O2": -1.15, "O3": -1.15, "O4": -1.19, "O5": -1.15, "O6": -1.0, "O7": -0.99, "O8": -1.04, "O9": -1.04, "O10": -1.03, "O11": -1.07, "O12": -1.06, "O13": -0.99, "O14": -1.05}, "mean_basin_volumes_Å3": {"Ba": 23.5, "Pt": 15.0, "O": 13.5}}, "ground_state": {"method": "r²SCAN", "program": "our DFT code", "energy_above_hull_meV_per_atom": 85, "magnetic_order": "ferromagnetic", "kind_of_order_is_decided_in_this_method": false}, "notes_on_the_results": {"notes": ["The remaining notes are on the crystal's structure and ground state.", "The magnetic order is undecided, since the lowest states are too close to rank with confidence.", "The ground state's Fermi level lies about 0.5 eV below a gap of about 0.5 eV, with 4 holes between them for every 48 atoms."]}, "run_times": {"this_property": ["Our DFT code, r²SCAN single point with Bader charges (48 atoms, 128 k-points, spin-polarised): 11 min on 16 vCPUs (AMD EPYC)."]}}